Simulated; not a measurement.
{"material": "amorphous Sr₀.₇Ti₀.₃O₁.₃ on Si", "family": "amorphous insulators on silicon, germanium and other cubic channels", "design": {"channel": "Si", "host": "Sr", "guest": "Ti", "share": 0.3, "nitrogen": 0}, "what": "one cell of amorphous Sr₀.₇Ti₀.₃O₁.₃", "formula": "Sr31Ti13O57", "method": "Quenched from the melt with the learned potential PET-MAD, which also gave the vibrations, and relaxed with its cell in r²SCAN (our DFT code). The gap with vibrations is from one snapshot, so its difference from the gap at rest is noisy. A gap is at Γ. It passes over one filled level for every 20 anions, and up to as many empty ones that are spread over fewer than ten atoms. The optical permittivity is from r²SCAN in VASP.", "check_against_measurements": {"summary": "This method failed its check, against internal photoemission from one group on 12 channels and photoemission from seven groups on silicon. Between channels, a change in the insulator's conduction edge over the channel's valence edge was 0.68 eV off (root mean square), where 0.5 was allowed and predicting no change gives 0.70. A change of insulator was 0.69 eV off for electrons, against 0.64, and 0.87 for holes, against 0.92. Without silica, both were about twice as far off as predicting no change. Against internal photoemission, the conduction edges of insulators other than silica lay 0.5 eV too low on silicon, on average, and 0.5 eV too high on germanium. Barriers for holes were 0.7 eV too high on average, and Al₂O₃'s and HfO₂'s on silicon 0.9 to 2.3 eV too high. Nine of the alloy channels weren't compared, SiGe among them. The channel's gap, which the barrier for electrons subtracts, is unchecked, as are the density, the permittivity and the bonds.", "properties": {}}, "caveats": ["By our own rule, a cell is partly crystallised if its cations' strongest Bragg peak is over half a perfect crystal's. Glassy ones have 0.15 to 0.4 of it, and some lie between.", "The hybrid's gaps of these glasses can miss those of real films by about 2 eV either way. Silica's is 9.9 eV against a measured 8.9 (Afanas'ev and Stesmans, 2000)."], "quench_ps": 13.8, "partly_crystallised": false, "density_g_cm3": 3.98, "optical_permittivity_zz": 3.286, "gap_ev": {"r2scan": 3.372, "hse06": 4.354, "dielectric_dependent_pbe0": 5.551, "dielectric_dependent_pbe0_with_vibrations": 5.273}, "cations": {"Sr": {"anions_around": 5.774, "median_bond_angstrom": 2.547}, "Ti": {"anions_around": 4.308, "median_bond_angstrom": 1.828}}, "largest_force_left_ev_angstrom": 0.049, "structure_from_learned_potential": {"lattice_angstrom": [[12.075, 0.0, 0.0], [0.0, 12.075, 0.0], [0.0, 0.0, 12.075]], "sites_fractional": [["O", 0.7807, 0.1116, 0.7632], ["O", 0.7859, 0.8392, 0.9021], ["O", 0.6203, 0.0097, 0.937], ["O", 0.3338, 0.6964, 0.9533], ["Sr", 0.42, 0.9871, 0.6439], ["O", 0.4379, 0.0294, 0.4547], ["O", 0.6012, 0.0482, 0.1921], ["O", 0.0837, 0.8832, 0.8627], ["O", 0.4186, 0.811, 0.2426], ["Sr", 0.4472, 0.1332, 0.0735], ["Sr", 0.923, 0.465, 0.9318], ["O", 0.0856, 0.0002, 0.4456], ["O", 0.2634, 0.2139, 0.0229], ["Sr", 0.7627, 0.766, 0.5711], ["O", 0.8966, 0.6252, 0.494], ["O", 0.2625, 0.088, 0.6909], ["Sr", 0.7685, 0.2811, 0.4684], ["O", 0.7063, 0.8053, 0.3786], ["Ti", 0.9537, 0.0147, 0.5103], ["O", 0.3687, 0.9464, 0.9683], ["Sr", 0.916, 0.9506, 0.7857], ["Ti", 0.375, 0.4146, 0.1194], ["Ti", 0.6744, 0.0669, 0.6755], ["Sr", 0.6289, 0.0023, 0.3853], ["O", 0.3351, 0.8312, 0.7491], ["Sr", 0.1237, 0.6989, 0.9222], ["Sr", 0.3, 0.6847, 0.1521], ["Ti", 0.7107, 0.1453, 0.1549], ["O", 0.553, 0.3169, 0.452], ["O", 0.9936, 0.8264, 0.2767], ["Ti", 0.0299, 0.6953, 0.1937], ["O", 0.7072, 0.1008, 0.5364], ["O", 0.2353, 0.4702, 0.1116], ["Sr", 0.0572, 0.4308, 0.2021], ["Sr", 0.1479, 0.1742, 0.5428], ["O", 0.8559, 0.1183, 0.0994], ["Sr", 0.2204, 0.3957, 0.9089], ["Sr", 0.1545, 0.9144, 0.6638], ["Sr", 0.6044, 0.3756, 0.2555], ["Ti", 0.84, 0.56, 0.3684], ["O", 0.4209, 0.2965, 0.2038], ["Sr", 0.9954, 0.5238, 0.6444], ["O", 0.8512, 0.2778, 0.9187], ["O", 0.8449, 0.4228, 0.7184], ["Sr", 0.4562, 0.2858, 0.6471], ["Sr", 0.7857, 0.6909, 0.052], ["Sr", 0.2029, 0.0572, 0.8919], ["Sr", 0.6613, 0.2334, 0.8797], ["O", 0.425, 0.4115, 0.9805], ["O", 0.7989, 0.8718, 0.1573], ["O", 0.6579, 0.9124, 0.7005], ["O", 0.9359, 0.1729, 0.4857], ["O", 0.077, 0.5322, 0.8274], ["O", 0.2384, 0.8114, 0.5162], ["O", 0.0061, 0.1137, 0.8963], ["O", 0.6333, 0.2455, 0.0794], ["O", 0.6921, 0.525, 0.3763], ["O", 0.98, 0.6054, 0.0757], ["O", 0.3275, 0.4335, 0.7227], ["O", 0.606, 0.6824, 0.1086], ["Sr", 0.5535, 0.6749, 0.3033], ["Sr", 0.063, 0.752, 0.4522], ["O", 0.4413, 0.5248, 0.1997], ["O", 0.1205, 0.7779, 0.1066], ["Sr", 0.9833, 0.9342, 0.0658], ["O", 0.9048, 0.4294, 0.3456], ["Ti", 0.7161, 0.4928, 0.7572], ["Ti", 0.6541, 0.8925, 0.8595], ["Ti", 0.2005, 0.1753, 0.1596], ["O", 0.5484, 0.1317, 0.7226], ["Ti", 0.949, 0.2021, 0.0011], ["Ti", 0.8348, 0.8423, 0.2949], ["O", 0.1826, 0.545, 0.5508], ["O", 0.8566, 0.9774, 0.3725], ["O", 0.1258, 0.6204, 0.2834], ["O", 0.8652, 0.665, 0.2576], ["O", 0.0328, 0.3237, 0.0358], ["O", 0.6855, 0.6064, 0.6651], ["O", 0.0793, 0.0937, 0.1243], ["Sr", 0.5278, 0.5859, 0.9588], ["Sr", 0.2896, 0.4978, 0.3713], ["O", 0.4291, 0.5975, 0.4584], ["O", 0.0117, 0.0614, 0.6507], ["Ti", 0.386, 0.8224, 0.8893], ["O", 0.7271, 0.5378, 0.9023], ["Sr", 0.3318, 0.6744, 0.6095], ["O", 0.5395, 0.7919, 0.8901], ["Sr", 0.3934, 0.2059, 0.3753], ["Sr", 0.9381, 0.2317, 0.7293], ["Ti", 0.2251, 0.4152, 0.6182], ["Sr", 0.9588, 0.1453, 0.2877], ["O", 0.6072, 0.3915, 0.7323], ["O", 0.9338, 0.8699, 0.5825], ["O", 0.292, 0.3299, 0.511], ["O", 0.1494, 0.2643, 0.2736], ["Sr", 0.5516, 0.8723, 0.1064], ["O", 0.1026, 0.3396, 0.6607], ["O", 0.7431, 0.2133, 0.284], ["Sr", 0.5734, 0.4979, 0.534], ["Sr", 0.3013, 0.9233, 0.3531], ["O", 0.3051, 0.088, 0.2219]]}, "structure_after_r2scan": {"lattice_angstrom": [[12.114, 0.06, -0.022], [0.06, 12.093, -0.022], [-0.022, -0.022, 12.107]], "sites_fractional": [["O", 0.7805, 0.1183, 0.7668], ["O", 0.7892, 0.8484, 0.9093], ["O", 0.619, 0.0176, 0.9408], ["O", 0.3378, 0.6988, 0.9503], ["Sr", 0.4207, 0.9949, 0.6489], ["O", 0.4449, 0.0299, 0.4583], ["O", 0.5987, 0.0486, 0.1931], ["O", 0.0811, 0.8836, 0.8587], ["O", 0.418, 0.8074, 0.2418], ["Sr", 0.4487, 0.1324, 0.0738], ["Sr", 0.9269, 0.4654, 0.9323], ["O", 0.0766, 0.9906, 0.4446], ["O", 0.2634, 0.2091, 0.0248], ["Sr", 0.7613, 0.7711, 0.5709], ["O", 0.8968, 0.6335, 0.4927], ["O", 0.2559, 0.0861, 0.6847], ["Sr", 0.7782, 0.2808, 0.4592], ["O", 0.7002, 0.8023, 0.378], ["Ti", 0.9456, 0.0162, 0.511], ["O", 0.3691, 0.9479, 0.9687], ["Sr", 0.9142, 0.9551, 0.7824], ["Ti", 0.3756, 0.4162, 0.1308], ["Ti", 0.678, 0.0713, 0.6751], ["Sr", 0.635, 0.0064, 0.386], ["O", 0.3377, 0.8373, 0.7502], ["Sr", 0.1291, 0.6991, 0.9136], ["Sr", 0.3004, 0.6826, 0.1496], ["Ti", 0.7109, 0.1393, 0.1521], ["O", 0.5583, 0.3176, 0.4515], ["O", 0.9835, 0.8325, 0.2509], ["Ti", 0.0299, 0.6946, 0.1861], ["O", 0.7222, 0.0988, 0.5389], ["O", 0.2335, 0.4644, 0.1201], ["Sr", 0.0585, 0.4223, 0.2099], ["Sr", 0.1407, 0.1758, 0.5301], ["O", 0.8571, 0.1114, 0.0952], ["Sr", 0.2235, 0.3919, 0.9187], ["Sr", 0.1515, 0.9197, 0.6593], ["Sr", 0.6065, 0.3723, 0.2564], ["Ti", 0.8408, 0.5642, 0.3697], ["O", 0.4261, 0.2937, 0.2049], ["Sr", 0.9976, 0.5281, 0.6417], ["O", 0.8485, 0.2807, 0.9207], ["O", 0.849, 0.4282, 0.7211], ["Sr", 0.4618, 0.2924, 0.6427], ["Sr", 0.7805, 0.6894, 0.0509], ["Sr", 0.2, 0.0554, 0.8941], ["Sr", 0.6596, 0.2401, 0.881], ["O", 0.4263, 0.4206, 0.9924], ["O", 0.7736, 0.871, 0.158], ["O", 0.6623, 0.9186, 0.7063], ["O", 0.9385, 0.1695, 0.4694], ["O", 0.0802, 0.5282, 0.8276], ["O", 0.2326, 0.8105, 0.512], ["O", 0.0062, 0.1195, 0.8915], ["O", 0.6359, 0.2441, 0.0804], ["O", 0.695, 0.5248, 0.3758], ["O", 0.9747, 0.6041, 0.0741], ["O", 0.3199, 0.4081, 0.7348], ["O", 0.6005, 0.6736, 0.1079], ["Sr", 0.5523, 0.6726, 0.3054], ["Sr", 0.0539, 0.7728, 0.4403], ["O", 0.4324, 0.5229, 0.2211], ["O", 0.1231, 0.7696, 0.098], ["Sr", 0.9771, 0.9256, 0.0561], ["O", 0.9079, 0.4346, 0.3498], ["Ti", 0.7201, 0.498, 0.7584], ["Ti", 0.6571, 0.8997, 0.8645], ["Ti", 0.2005, 0.164, 0.1585], ["O", 0.551, 0.1382, 0.719], ["Ti", 0.9457, 0.2017, 0.9997], ["Ti", 0.824, 0.8353, 0.2891], ["O", 0.1907, 0.5442, 0.5638], ["O", 0.8525, 0.9647, 0.3751], ["O", 0.123, 0.6251, 0.2828], ["O", 0.8614, 0.668, 0.2577], ["O", 0.0295, 0.3196, 0.0408], ["O", 0.6909, 0.6111, 0.6665], ["O", 0.0882, 0.0753, 0.1151], ["Sr", 0.5289, 0.586, 0.9516], ["Sr", 0.2918, 0.5111, 0.3835], ["O", 0.4357, 0.6036, 0.4706], ["O", 0.0054, 0.0682, 0.6464], ["Ti", 0.3903, 0.8254, 0.8897], ["O", 0.7304, 0.5419, 0.9034], ["Sr", 0.3298, 0.6819, 0.6127], ["O", 0.5445, 0.7979, 0.8942], ["Sr", 0.3975, 0.2058, 0.3761], ["Sr", 0.9385, 0.2367, 0.7321], ["Ti", 0.2233, 0.4084, 0.6227], ["Sr", 0.9649, 0.1145, 0.2796], ["O", 0.6078, 0.4005, 0.7351], ["O", 0.9303, 0.8734, 0.5881], ["O", 0.2928, 0.3316, 0.5103], ["O", 0.14, 0.246, 0.2725], ["Sr", 0.5539, 0.869, 0.1103], ["O", 0.0929, 0.3399, 0.645], ["O", 0.7449, 0.2047, 0.2812], ["Sr", 0.583, 0.5007, 0.5341], ["Sr", 0.3097, 0.9224, 0.3552], ["O", 0.3095, 0.0843, 0.2239]]}, "run_times": ["r²SCAN and HSE06 on the channel's crystal in our DFT code (8 atoms): 26 s on 16 vCPUs (Intel Xeon).", "melt, quench and vibrations of the glass with PET-MAD, 6 runs (101 atoms): 1,499 to 1,997 s each on 4 vCPUs (AMD EPYC).", "r²SCAN relaxation of the glass in our DFT code, 6 runs (101 atoms): 167 to 757 s each on 16 vCPUs (AMD EPYC, Intel Xeon).", "levels of the glass in our DFT code, once with HSE06 and twice with dielectric-dependent PBE0, 6 runs (101 atoms): 287 to 1,269 s each on 16 vCPUs (AMD EPYC, Intel Xeon).", "melt and quench of the insulator on the channel with PET-MAD, 10 runs (219 atoms): 467 to 1,057 s each on 16 vCPUs (AMD EPYC, Intel Xeon).", "r²SCAN relaxation of the stack in our DFT code, 10 runs (219 atoms): 184 to 561 s each on 16 vCPUs (AMD EPYC, Intel Xeon)."]}